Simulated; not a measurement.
{"formula": "W2MoTe6", "space_group": "P3m1", "property": "electric field gradients and quadrupole couplings", "method": {"name": "r²SCAN+rVV10", "program": "dft", "known_error": "In our tests on 74 crystals, 83 quadrupole couplings of various elements lay typically 10% from the measured ones, and within 25% four times in five, though small ones can be far off."}, "notes": ["The gradients are for atoms at rest. Vzz is the tensor's principal value of largest size. A coupling is the size of eQVzz/h, for the isotope's tabulated quadrupole moment Q (Stone, IAEA, INDC(NDS)-0833, 2021). A site's number counts its element's sites in the structure's order.", "Spin–orbit coupling is left out, which can move the gradients at and beside W and Te. In our tests it moved some heavy elements' by next to nothing, and Bi's in Bi₂Se₃ by over half.", "We haven't compared a gradient at W1 and W2 with measurement, so the known error doesn't cover it.", "The remaining notes are on the crystal's structure and ground state.", "Without spin–orbit coupling, a narrow gap in r²SCAN+rVV10 of a compound of Sb, Te, Hg or Tl can be too wide as well as too narrow.", "With spin–orbit coupling a gap in r²SCAN+rVV10 is usually too narrow, so it needn't be nearer the real one than the gap without."], "values": {"sites": {"W1": {"Vzz_1e21_V_per_m2": -19.8, "asymmetry": 0.0}, "W2": {"Vzz_1e21_V_per_m2": -19.9, "asymmetry": 0.0}, "Mo": {"Vzz_1e21_V_per_m2": -7.0, "asymmetry": 0.0, "Vzz_axis": "along c", "isotope": "95Mo", "quadrupole_coupling_size_MHz": 3.73, "highest_NQR_line_MHz": 1.12}, "Te1": {"Vzz_1e21_V_per_m2": -16.8, "asymmetry": 0.0}, "Te2": {"Vzz_1e21_V_per_m2": -16.7, "asymmetry": 0.0}, "Te3": {"Vzz_1e21_V_per_m2": -16.8, "asymmetry": 0.0}, "Te4": {"Vzz_1e21_V_per_m2": -19.6, "asymmetry": 0.0}, "Te5": {"Vzz_1e21_V_per_m2": -20.6, "asymmetry": 0.0}, "Te6": {"Vzz_1e21_V_per_m2": -17.6, "asymmetry": 0.0}}}, "structure": {"cell": {"a": 3.538, "c": 22.046}, "sites": [["W", "1a", 0, 0, 0], ["W", "1b", "1/3", "2/3", 0.3224], ["Mo", "1a", 0, 0, 0.6445], ["Te", "1a", 0, 0, 0.2408], ["Te", "1a", 0, 0, 0.404], ["Te", "1b", "1/3", "2/3", 0.0816], ["Te", "1b", "1/3", "2/3", 0.563], ["Te", "1b", "1/3", "2/3", 0.7259], ["Te", "1b", "1/3", "2/3", 0.9184]], "relaxed_in": "r²SCAN+rVV10", "starting_structure": "a calculated one from the Alexandria database"}, "ground_state": {"method": "r²SCAN+rVV10", "program": "dft", "energy_above_hull_meV_per_atom": 32, "magnetic_order": "none"}, "notes_on_the_results": {"notes": ["By Löwdin's projections, Mo's d orbitals hold 5.46 electrons, and dxy + dx²−y² − (dxz + dyz)/2 − dz² is −0.01, with z along the axis of Vzz. These counts move charge from anions to cations, so they compare only between sites with like neighbours, and to about 0.03 electron. A positive imbalance makes Vzz more positive, but uneven p orbitals, which aren't counted, often outweigh it."]}, "run_times": {"this_property": ["r²SCAN+rVV10 single point with electric field gradients (9 atoms, 225 k-points): 29 s on 4 vCPUs (AMD EPYC).", "r²SCAN+rVV10 single point (9 atoms, 225 k-points): 39 s on 4 vCPUs (AMD EPYC).", "Together these used 4.5 vCPU-minutes."]}}